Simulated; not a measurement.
{"formula": "La2SeS2", "space_group": "P-3m1", "property": "Bader charges", "method": {"name": "r²SCAN+rVV10, with Bader's analysis of the density", "program": "our DFT code", "known_error": "In our tests on over 100 crystals, our DFT code's and VASP's mean charges of an element differed by 0.01 e in the median, and by about 0.3 e at most, in perchlorates, where our DFT code's match a calculation with all the electrons."}, "notes": ["A Bader charge is not an oxidation state: in a salt it's usually smaller, and in an alloy it also counts how the atoms share the space.", "Our own script averages the atoms' charges, and gives any maximum of the density on a bond between two like atoms of a non-metal or metalloid to those atoms.", "The remaining notes are on the crystal's structure and ground state.", "The gap in r²SCAN+rVV10 is typically 20 to 30% too narrow, by our tests."], "caution": "The crystal's structure or ground state is in some doubt; see the notes after the results.", "values": {"mean_charges_e": {"La": 1.91, "Se": -1.32, "S": -1.25}, "mean_basin_volumes_Å3": {"La": 21.8, "Se": 36.2, "S": 29.6}}, "structure": {"cell": {"a": 4.666, "c": 7.375}, "sites": [["La", "2d", "1/3", "2/3", 0.2494], ["Se", "1a", 0, 0, 0], ["S", "2d", "1/3", "2/3", 0.6429]], "relaxed_in": "r²SCAN+rVV10", "starting_structure": "a calculated one, made by putting other elements into a structure from the Materials Project or the Crystallography Open Database and relaxing it with the learned potential PET-OMat"}, "ground_state": {"method": "r²SCAN+rVV10", "program": "our DFT code", "energy_above_hull_meV_per_atom": 34, "magnetic_order": "none"}, "notes_on_the_results": {"notes": ["The remaining notes are on the crystal's structure and ground state.", "The crystal lies 34 meV per atom above another structure of this formula, one from our own calculations in space group Pnma."]}, "run_times": {"this_property": ["Our DFT code, r²SCAN+rVV10 single point with Bader charges (5 atoms, 320 k-points): 10 s on 4 vCPUs (AMD EPYC)."]}}